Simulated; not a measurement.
{"formula": "HfMoP", "space_group": "P-62m", "property": "relaxed structure and formation energy", "method": {"name": "r²SCAN", "program": "dft", "known_error": "On compounds other than oxides and halides in our tests, it missed measured formation enthalpies by 0.06 eV per atom and volumes by 1.6% on average. Its competing phases and elements may have used any of our builds. Put on one zero, their energies agreed within 0.13 meV per atom in nine of ten, but about one magnetic run in fifty ended in another state."}, "notes": ["A learned potential took the relaxation's first steps, and DFT finished it. No distortion of lower symmetry was looked for, except any that an order of spins or orbitals brings, so the crystal may be unstable against one.", "The values with spin–orbit coupling rest on a further run, with no atom moved. All the others leave it out.", "The hull is built from a list of measured and predicted phases of these elements, in the same method. Most of those were relaxed by a learned potential and then loosely by DFT, which in a few left the potential's cell as it was.", "In our tests the cohesive energies of 22 transition metals missed by 0.4 eV per atom on average, and a compound carries its elements' errors in proportion.", "The states at the Fermi level are averaged over about 0.1 eV.", "A label such as P1 counts that element's sites, in the structure's order.", "Our list of phases has no other structure of this formula, so none was compared."], "structure": {"cell": {"a": 6.903, "c": 3.405}, "sites": [["Hf", "3f", 0.4027, 0, 0], ["Mo", "3g", 0.7471, 0, 0.5], ["P", "1a", 0, 0, 0], ["P", "2d", "1/3", "2/3", 0.5]], "relaxed_in": "r²SCAN", "before_relaxation": {"source": "a calculated one from the Materials Project", "space_group": "P-62m", "cell": {"a": 6.897, "c": 3.401}, "sites": [["Hf", "3f", 0.4032, 0, 0], ["Mo", "3g", 0.747, 0, 0.5], ["P", "1a", 0, 0, 0], ["P", "2d", "1/3", "2/3", 0.5]]}}, "values": {"formation_energy_eV_per_atom": -1.034, "energy_above_hull_meV_per_atom": 0, "cohesive_energy_eV_per_atom": 6.16, "band_gap_eV": 0.0, "states_at_fermi_level_per_eV_per_atom": 0.33, "unenhanced_sommerfeld_coefficient_mJ_per_K2_per_mol_of_atoms": 0.79, "density_g_per_cm3": 10.83, "volume_Å3_per_atom": 15.61, "magnetic_order": "none", "formation_energy_with_spin_orbit_eV_per_atom": -1.035, "band_gap_with_spin_orbit_eV": 0.0, "states_at_fermi_level_with_spin_orbit_per_eV_per_atom": 0.33, "dimensions_of_bonding": 3, "is_polar": false, "nearest_neighbours_Å": {"Mo–P": 2.44, "Hf–P": 2.71}, "neighbours": {"Hf": "5 P (4 at 2.71 and 1 at 2.78 Å), 6 Mo (2 at 2.92 and 4 at 2.97 Å) and 6 Hf (2 at 3.40 and 4 at 3.64 Å)", "Mo": "4 P (2 at 2.44 and 2 at 2.62 Å), 6 Hf (2 at 2.92 and 4 at 2.97 Å) and 2 Mo at 3.02 Å", "P1": "6 Mo at 2.44 Å and 3 Hf at 2.78 Å [PMo₆Hf₃ tricapped trigonal prism]", "P2": "3 Mo at 2.62 Å and 6 Hf at 2.71 Å"}, "lowest_mixture_of_other_formulas": [{"formula": "HfP", "space_group": "P6_3/mmc", "share_of_atoms": 0.667, "formation_energy_eV_per_atom": -1.437, "structure_is_from": "the Materials Project"}, {"formula": "Mo", "share_of_atoms": 0.333}], "energy_above_that_mixture_meV_per_atom": -76}, "notes_on_the_results": {"notes": ["Through its 5 P, Hf shares edges with 6 Hf and 6 Mo, and corners with 10 Hf (Hf–P–Hf 120 to 134°) and 6 Mo. Through its 4 P, Mo shares edges with 6 Hf and 2 Mo, and corners with 6 Hf and 10 Mo (Mo–P–Mo 89 to 138°).", "The formation energy is relative to hcp Hf, bcc Mo and black P (measured enthalpies usually start from red P or else from white P, which lies higher).", "The relaxed crystal is itself among the listed phases, one from the Materials Project, and the Materials Project or the COD lists a sample in its space group.", "No lower state came from starting with parallel spins."]}, "run_times": {"relaxation_and_ground_state": ["r²SCAN single point, 5 runs (9 atoms): from 8 s (250 k-points, light settings) to 16 s (735 k-points) on 4 vCPUs (AMD EPYC), summing to 64 s.", "r²SCAN relaxation (9 atoms, 396 k-points, 6 steps): 26 s on 4 vCPUs (AMD EPYC).", "r²SCAN single point with band energies (9 atoms, 432 k-points, bands at 158 k-points): 13 s on 16 vCPUs (AMD EPYC).", "r²SCAN single point with density of states (9 atoms, 225 k-points, 1,800-point k-mesh for the density of states): 19 s on 4 vCPUs (AMD EPYC).", "r²SCAN+SOC single point with density of states (9 atoms, 225 k-points, 1,800-point k-mesh for the density of states): 33 s on 16 vCPUs (AMD EPYC).", "Together these used 20 vCPU-minutes."]}}